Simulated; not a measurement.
{"formula": "Ag3AuSe2", "space_group": "R32", "property": "elastic stiffness", "method": {"name": "r²SCAN, from the stresses under strains of about 1% with the atoms relaxed, at 0 K", "program": "dft", "known_error": "In our tests of r²SCAN on semiconductors and insulators without moments, the bulk modulus was typically 6% from the measured one (167 crystals), and the shear modulus 4%, mostly too high (57). The strained cells have tetrahedra with Blöchl's correction."}, "notes": ["The constants are the independent ones, in Voigt's notation, with x along a and y in the plane of a and b.", "The first three moduli are a polycrystal's, as Hill's means of Reuss's and Voigt's bounds, and they give the sound speeds and the Debye temperature. The hydrostatic bulk modulus is a single crystal's, in the limit of zero pressure. The minimum conductivity is Cahill's estimate of what vibrations alone would carry in the same solid fully disordered, at high temperature, and isn't the crystal's.", "An elastically stable crystal can still have unstable vibrations.", "The values leave out spin–orbit coupling.", "The remaining notes are on the crystal's structure and ground state.", "r²SCAN puts Cu's and Ag's filled d levels too high, so such a compound's gap is typically 0.6 to 1.1 eV too narrow, and can close."], "caution": "Some of these results are doubtful; see the notes after them.", "values": {"bulk_modulus_GPa": 60.6, "shear_modulus_GPa": 9.5, "young_modulus_GPa": 27.0, "poisson_ratio": 0.43, "elastically_stable": true, "elastic_constants_GPa": {"C11": 64.7, "C12": 50.8, "C13": 48.2, "C33": 155, "C44": 4.9, "C14": -1.5}, "density_g_per_cm3": 8.42, "hydrostatic_bulk_modulus_GPa": 57.0, "bulk_modulus_bounds_GPa": [57.0, 64.3], "shear_modulus_bounds_GPa": [6.4, 12.5], "universal_anisotropy_index": 4.9, "bulk_over_shear_modulus": 6.41, "young_moduli_along_x_y_z_GPa": [22.5, 22.5, 115], "linear_compressibilities_along_x_y_z_per_TPa": [8.06, 8.06, 1.44], "longitudinal_sound_speed_km_per_s": 2.95, "transverse_sound_speed_km_per_s": 1.06, "mean_sound_speed_km_per_s": 1.2, "debye_temperature_K": 127, "minimum_lattice_thermal_conductivity_W_per_m_K": 0.36}, "measured": ["Measured on Ag3AuSe2 (fischesserite, I4132): density 9.05 g/cm³ (calculated from X-ray cell)."], "structure": {"cell": {"a": 7.378, "c": 8.516}, "sites": [["Ag", "9d", 0.7017, 0, 0], ["Au", "3b", 0, 0, 0.5], ["Se", "6c", 0, 0, 0.2092]], "relaxed_in": "r²SCAN", "starting_structure": "a calculated one from the Alexandria database"}, "ground_state": {"method": "r²SCAN", "program": "dft", "energy_above_hull_meV_per_atom": 34, "magnetic_order": "none"}, "notes_on_the_results": {"notes": ["The crystal is so anisotropic that its polycrystal's shear modulus, and what follows from that, is only a rough guide.", "The remaining notes are on the crystal's structure and ground state.", "The crystal lies 34 meV per atom above another structure of this formula, a measured one (COD 9004898) in space group I4_132."]}, "run_times": {"this_property": ["r²SCAN relaxation in a fixed cell for the elastic constants, 4 runs (6 atoms, 13×13×13 k-mesh, 4 steps): 40 to 51 s each on 16 vCPUs (AMD EPYC), summing to 3.0 min."]}}